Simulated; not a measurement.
{"property": "binding energies and charge levels of a defect pair", "host": "wurtzite GaN", "formula": "GaN", "space_group": "P6_3mc", "defect": "S on a site of N next to an interstitial N", "symbol": "S_N–N_i", "method": "The defects' values and the gaps are calculated by DFT, and not measured. The main ones are the hybrid HSE06's, with r²SCAN's beside them where those were obtained. The program is the DFT code, a plane-wave PAW code, at 420 eV, with one mean-value k-point in each supercell. In every functional the cell is held at r²SCAN's lattice, and the host's sites and the distances between them are r²SCAN's. At each charge r²SCAN relaxed many starts in the small cell (sites, bonds made or broken, spins and random moves), and the best of those in the main cell. HSE06 then relaxed the best few at the charges that might be stable, with further starts where a carrier might settle on one atom. Charged cells have Kumagai and Oba's correction (Phys. Rev. B 89, 195205), by our own code, with the static permittivity. Band edges are the perfect crystal's in the same functional, a hybrid's from a coarse mesh plus r²SCAN's change to a fine one, and they aren't shifted to the measured gap. As a check of the size, r²SCAN's lowest structures were relaxed again in the large cell. There is no spin–orbit coupling, dispersion term or vibrational energy. Each run's spin is collinear and fixed. Open shells with no net spin were tried only on dangling bonds in a covalent crystal, or where some moments had turned over by themselves. Holes on separate anions were mostly tried only with parallel spins, so their net spin is undecided.", "known_error": "Against 60 measured levels of pairs, most of them in Si and none a deep one in an oxide, this method's HSE06 missed by 0.09 eV on average and by at most 0.42, so close levels or spins may be in the wrong order, and 14 of the 60 came out metastable or at or beyond a band's edge. Against 18 measured binding energies HSE06 missed by 0.21 eV on average and by at most 0.74, nearly always binding too strongly. Other functionals' values weren't checked against measurements. Levels in wide-gap oxides and nitrides are probably less sure, since they move with the share of exact exchange. The large cell moved about 95% of r²SCAN's levels and bindings by 0.09 eV or less, though it tends to move a layered host's further. Searching 61 defects again, with three times the random moves, found a lower state in HSE06 for 5 of them, by 0.2 to 0.5 eV, and at 7 of 183 stable charges.", "definitions": "The two parts are nearest neighbours of their kinds of site, and an interstitial lies beside its partner or on an atom beside it. A binding energy is the separate parts' energy less the pair's, so it's positive where they attract. At a fixed charge the parts share it in the cheapest way that their counted states allow, which may leave a hole (h⁺) or an electron (e⁻) to the crystal. At a given Fermi level each has its own stable charge, and electrons come and go at that level. A neutral defect is the lowest of its neutral state and its charged ones with their carriers given to the crystal, at the band's edge or self-trapped. Each charge has the lowest sites, shape and spin that were found for it, so a level may join states on unlike sites. Levels are thermodynamic. Stable charges, structures and unlabelled values are HSE06's. A level at or just beyond an edge is of a localised state, and may lie inside the real gap, above all where HSE06's is too narrow. Another functional's values are for the same charges, from its own valence band, and may lie outside its own gap. They're left out where no such state was obtained in it, or its lowest isn't counted. A state isn't counted if a carrier has over 30% of its weight spread on the far half of the atoms, so shallow, hydrogen-like levels are missing, and such a donor or acceptor shows as charged across the gap. Nor is one in which the host breaks down at an extreme charge, by joining its anions with more holes than the parts bring or by further atoms leaving their sites, though most that have a milder charge's shape do count, as do most pairs with v_O at +2. Such states weren't searched in full. A state's energy is its cell's less the perfect cell's, with its electrons exchanged at the valence band's top and no reservoir for its atoms. Its nearest atoms are in Å from its middle. An atom's moment is the spin in its share of the cell, which can be a neighbour's dangling bond's. A small v is a vacancy.", "notes_with_values_in_HSE06_unless_they_name_another_method": ["Some of these results are doubtful; see the notes after them."], "band_gap_eV": {"HSE06": 3.2, "r2SCAN": 2.35}, "binding_energies": {"at_fixed_charge": [{"reaction": "S_N(+1) + N_i(+3) → S_N–N_i(+4)", "binding_eV": {"HSE06": -2.13, "r2SCAN": -2.36, "r2SCAN_in_the_large_cell": -2.3}}, {"reaction": "S_N(+1) + N_i(+1) → S_N–N_i(+2)", "binding_eV": {"HSE06": -2.17, "r2SCAN": -2.23, "r2SCAN_in_the_large_cell": -2.19}}, {"reaction": "S_N(+1) + N_i(0) → S_N–N_i(+1)", "binding_eV": {"HSE06": -0.83, "r2SCAN": -0.72, "r2SCAN_in_the_large_cell": -0.73}}, {"reaction": "S_N(+1) + N_i(-1) → S_N–N_i(0)", "binding_eV": {"HSE06": 0.67, "r2SCAN": 0.69, "r2SCAN_in_the_large_cell": 0.68}}], "by_fermi_level_in_HSE06": [{"fermi_level": "the valence band's top", "reaction": "S_N(+1) + N_i(+3) → S_N–N_i(+4)", "binding_eV": {"HSE06": -2.13}}, {"fermi_level": "mid-gap", "reaction": "S_N(+1) + N_i(+1) + 2 e⁻ → S_N–N_i(0)", "binding_eV": {"HSE06": -0.73}}, {"fermi_level": "the conduction band's bottom", "reaction": "S_N(+1) + N_i(-1) → S_N–N_i(0)", "binding_eV": {"HSE06": 0.67}}], "between_neutral_defects_in_HSE06": {"binding_eV": {"HSE06": 1.27}, "with_their_carriers_in_the_crystal": ["S_N(+1)"]}}, "stable_charges_in_HSE06": [4, 2, 1, 0], "charge_transition_levels": [{"transition": "(+4/+2)", "above_valence_band_eV": {"HSE06": 0.2, "r2SCAN": -0.42, "r2SCAN_in_the_large_cell": -0.39}, "below_conduction_band_in_HSE06_eV": 3.0}, {"transition": "(+2/+1)", "above_valence_band_eV": {"HSE06": 0.66, "r2SCAN": -0.03, "r2SCAN_in_the_large_cell": 0.01}, "below_conduction_band_in_HSE06_eV": 2.54}, {"transition": "(+1/0)", "above_valence_band_eV": {"HSE06": 1.1, "r2SCAN": 0.64, "r2SCAN_in_the_large_cell": 0.65}, "below_conduction_band_in_HSE06_eV": 2.1}], "levels_of_metastable_charges_between": [{"transition": "(+4/+3)", "above_valence_band_eV": {"HSE06": 0.58, "r2SCAN": -0.16}, "below_conduction_band_in_HSE06_eV": 2.62}], "parts_alone": {"S_N": {"stable_charges_in_HSE06": [1], "charge_transition_levels": []}, "N_i": {"stable_charges_in_HSE06": [3, 2, 1, 0, -1], "charge_transition_levels": [{"transition": "(+3/+2)", "above_valence_band_eV": {"HSE06": 0.02, "r2SCAN": -0.53, "r2SCAN_in_the_large_cell": -0.51}, "below_conduction_band_in_HSE06_eV": 3.18}, {"transition": "(+2/+1)", "above_valence_band_eV": {"HSE06": 0.33, "r2SCAN": -0.17, "r2SCAN_in_the_large_cell": -0.16}, "below_conduction_band_in_HSE06_eV": 2.86}, {"transition": "(+1/0)", "above_valence_band_eV": {"HSE06": 1.99, "r2SCAN": 1.48, "r2SCAN_in_the_large_cell": 1.48}, "below_conduction_band_in_HSE06_eV": 1.2}, {"transition": "(0/-1)", "above_valence_band_eV": {"HSE06": 2.6, "r2SCAN": 2.05, "r2SCAN_in_the_large_cell": 2.05}, "below_conduction_band_in_HSE06_eV": 0.6}]}}, "states": [{"method": "HSE06", "charge": 4, "stable_for_fermi_levels_eV": [0.0, 0.2], "net_spin_μB": 0, "structure": "One S lies between the sites, with 3 N at 1.64 Å and 6 Ga at 2.50 to 2.54 Å.", "energy_eV": {"HSE06": -899.067}, "of_which_Kumagai_Oba_correction_eV": 2.959, "nearest_atoms": ["S 0.00 0.00 0.00", "N -1.32 -0.77 0.59", "N 1.32 -0.77 0.60", "N 0.00 1.52 0.61", "Ga 0.00 1.87 -1.66", "Ga 1.63 -0.95 -1.66", "Ga -1.63 -0.95 -1.66", "Ga -1.81 1.03 1.45", "Ga 0.00 -2.08 1.45", "Ga 1.81 1.03 1.45"], "next_state_found": {"method": "HSE06", "higher_by_eV": {"HSE06": 0.02}, "net_spin_μB": 0, "structure": "One S lies between the sites, with 3 N at 1.60 to 1.67 Å and 4 Ga at 2.42 to 2.72 Å. Of the host's other atoms, these have drawn together: N–Ga from 3.23 to 2.14 Å, Ga–Ga from 3.18 to 2.63 Å and Ga–Ga from 3.18 to 2.66 Å. Of the host's other atoms, these have drawn apart: Ga–N from 1.95 to 3.08 Å and Ga–N from 1.95 to 2.88 Å."}}, {"method": "HSE06", "charge": 3, "stable_for_fermi_levels_eV": null, "net_spin_μB": 1, "structure": "One S lies between the sites, with 2 N at 1.55 to 1.68 Å and 4 Ga at 2.30 to 2.67 Å. Of the host's other atoms, these have drawn together: Ga–Ga from 3.18 to 2.62 Å, Ga–Ga from 3.18 to 2.64 Å and N–Ga from 3.23 to 2.12 Å. Of the host's other atoms, these have drawn apart: Ga–N from 1.95 to 2.97 Å, N–Ga from 1.95 to 2.81 Å and Ga–N from 1.95 to 2.92 Å. Its largest moments, in μB, are 0.40 on N and 0.26 on S.", "energy_eV": {"HSE06": -898.49}, "of_which_Kumagai_Oba_correction_eV": 1.754}, {"method": "HSE06", "charge": 2, "stable_for_fermi_levels_eV": [0.2, 0.66], "net_spin_μB": 0, "structure": "One Ga lies between the sites, with 3 N at 1.84 to 2.15 Å, 1 S at 2.14 Å and 2 Ga at 2.56 to 2.58 Å. One S lies between the sites, with 2 N at 1.68 to 1.72 Å and 3 Ga at 2.14 to 2.67 Å. A 4-fold site of Ga is empty, 1.23 Å from the Ga and 1.02 Å from the S. Those two atoms are 2.14 Å apart.", "energy_eV": {"HSE06": -898.674}, "of_which_Kumagai_Oba_correction_eV": 0.882, "nearest_atoms": ["Ga 0.72 -0.23 -0.82", "S -0.79 0.06 0.67", "N -0.09 0.31 2.18", "N -1.69 1.17 -0.28", "N 1.94 1.14 -0.64", "N 0.20 -2.04 -0.73", "N 0.14 0.13 -2.85", "Ga 1.86 1.21 -2.61", "Ga 0.08 -1.93 -2.65", "Ga -3.33 0.14 0.20", "Ga -1.71 1.21 2.90"], "next_state_found": {"method": "HSE06", "higher_by_eV": {"HSE06": 0.23}, "net_spin_μB": 0, "structure": "One S lies between the sites, with 2 N at 1.63 to 1.74 Å and 4 Ga at 2.17 to 2.64 Å. Of the host's other atoms, these have drawn apart: Ga–N from 1.95 to 3.22 Å and Ga–N from 1.95 to 2.81 Å."}}, {"method": "HSE06", "charge": 1, "stable_for_fermi_levels_eV": [0.66, 1.1], "net_spin_μB": 1, "structure": "One S lies 0.77 Å from a 4-fold site of N, with 1 N at 1.59 Å and 3 Ga at 2.20 to 2.68 Å. Of the host's other atoms, these have drawn apart: Ga–N from 1.95 to 3.16 Å and Ga–N from 1.95 to 3.07 Å. Its largest moments, in μB, are 0.48 on N and 0.21 on S.", "energy_eV": {"HSE06": -898.016}, "of_which_Kumagai_Oba_correction_eV": 0.272, "nearest_atoms": ["S 0.00 0.00 0.00", "N -0.99 0.82 0.93", "Ga 1.70 -0.63 1.25", "Ga -0.36 0.49 -2.15", "N 1.33 -0.47 -2.26", "Ga -2.32 -0.50 1.25"], "next_state_found": {"method": "HSE06", "higher_by_eV": {"HSE06": 0.11}, "net_spin_μB": 1, "structure": "One S lies 0.91 Å from a 4-fold site of N, with 1 N at 1.59 Å and 3 Ga at 2.22 to 2.53 Å. Of the host's other atoms, these have drawn apart: Ga–N from 1.95 to 3.00 Å and Ga–N from 1.95 to 3.03 Å. Its largest moments, in μB, are 0.55 on N and 0.16 on S."}}, {"method": "HSE06", "charge": 0, "stable_for_fermi_levels_eV": [1.1, 3.2], "net_spin_μB": 0, "structure": "One S lies 0.67 Å from a 4-fold site of N, with 1 N at 1.64 Å and 2 Ga at 2.15 to 2.16 Å. Of the host's other atoms, these have drawn together: N–Ga from 3.23 to 2.30 Å. Of the host's other atoms, these have drawn apart: Ga–N from 1.95 to 3.34 Å and Ga–N from 1.95 to 2.93 Å.", "energy_eV": {"HSE06": -896.92}, "of_which_Kumagai_Oba_correction_eV": 0, "nearest_atoms": ["S 0.00 0.00 0.00", "N -0.96 0.56 1.20", "Ga -0.45 0.28 -2.08", "Ga 1.58 -0.90 1.16", "N 1.23 -0.70 -2.30"], "next_state_found": {"method": "HSE06", "higher_by_eV": {"HSE06": 0.25}, "net_spin_μB": 0, "structure": "One S lies 0.79 Å from a 4-fold site of N, with 1 N at 1.61 Å and 3 Ga at 2.16 to 2.51 Å. Of the host's other atoms, these have drawn apart: Ga–N from 1.95 to 3.04 Å and Ga–N from 1.95 to 3.08 Å."}}], "search": {"charges_tried": [-2, -1, 0, 1, 2, 3, 4, 5, 6], "r2SCAN_relaxations_in_the_small_cell": 579, "r2SCAN_relaxations_in_the_main_cell": 73, "HSE06_relaxations": 31}, "host_crystal": {"lattice": "relaxed in r²SCAN", "primitive_cell_Å": ["3.1830 0.0000 0.0000", "-1.5915 2.7566 0.0000", "0.0000 0.0000 5.1833"], "atoms_Å": ["Ga 0.0000 1.8377 0.0001", "Ga 1.5915 0.9189 2.5917", "N 0.0000 1.8377 1.9530", "N 1.5915 0.9189 4.5447"], "static_permittivity_in_r2SCAN_xx_yy_zz": [9.6, 9.6, 10.6], "supercells": {"small": {"atoms": 72, "nearest_image_Å": 9.9}, "main": {"atoms": 156, "nearest_image_Å": 12.6, "matrix": [[3, -1, 1], [-2, -3, 2], [1, -2, -2]], "k_point": [0.23, 0.27, 0.25]}, "large": {"atoms": 312, "nearest_image_Å": 16.4}}}, "notes_on_the_results": {"notes_with_values_in_HSE06_unless_they_name_another_method": ["S_N–N_i(+4) is simply an interstitial S, since the N has taken the site back, so its binding is the gain from that exchange.", "S_N–N_i(+4) has a charge correction of 3.0 eV, so its energy is less sure.", "S_N–N_i(+2) has more of the host's atoms off their sites than at 0, so its further carriers may be held by the rearranged host as much as by the defect."]}, "run_times": ["search of many r²SCAN relaxations, four at a time, in the small cell, 14 runs (72 to 73 atoms): 372 to 1,767 s each on 16 vCPUs (AMD EPYC, Intel Xeon).", "r²SCAN relaxation, in the main cell, 74 runs: 49 to 489 s each on 8 vCPUs (AMD EPYC, Intel Xeon).", "HSE06 band edges, in the primitive cell (4 atoms): 11 s on 32 vCPUs (AMD EPYC).", "r²SCAN band edges, in the primitive cell, 2 runs (4 atoms): 6 to 9 s each on 32 vCPUs (AMD EPYC).", "HSE06 relaxation, in the main cell, 32 runs: 6 to 56 s each on one H100.", "r²SCAN relaxation, in the large cell: 58 s on 32 vCPUs (AMD EPYC).", "r²SCAN relaxation, in the large cell, 4 runs: 6 to 11 s each on one H100."]}